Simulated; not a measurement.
{"formula": "CsO2", "space_group": "I4/mmm", "property": "magnetic order and moments", "units": {"net spin moment": "μB per formula unit", "spin moment of O": "μB"}, "notes": ["An atom's calculated moment is the spin within a sphere whose radius is about 0.4 of its shortest bond. That isn't what is measured: in an ionic crystal it leaves out part of the ion's spin, a tenth in one test. So no difference from a measured moment is worked out.", "A hybrid's magnetic order is among a few collinear orders from r²SCAN's search.", "A ground state's net spin moment is of the spins alone.", "A ground state's spin moment of O is of the spin within an atomic sphere.", "A ground state's magnetic order is among collinear orders.", "The starting structure is a calculated one from the Materials Project, with 3 atoms in the primitive cell.", "Each ground state has the lowest of a few collinear magnetic orders, which needn't be the real crystal's.", "A method without structure_from relaxed the crystal itself. Its time sums all of its runs on this crystal, with any search of magnetic orders. A method with structure_from starts from that ground state, whose runs its time leaves out, and so does one with relaxed_again_from, which then relaxes the crystal by its own method. Runs on elements and free atoms, which many crystals share, are mostly left out too. Machines differ, so like runs' times can differ severalfold. K-points are counted before symmetry."], "notes_on_several_methods": [{"methods": ["LDA", "AM05", "BLYP", "PBE", "PBEsol", "revPBE", "RPBE", "BEEF-vdW", "optB86b-vdW", "optB88-vdW", "PBE+D3", "rev-vdW-DF2", "revPBE+D3", "rVV10", "vdW-DF-cx", "vdW-DF3-opt2", "LAK"], "note": "The ground state's runs didn't search the filling of the open d or f shell, so a state of lower energy, perhaps with a gap, may have been missed."}], "calculated": {"the local density approximation": [{"method": "LDA", "program": "our DFT code", "values": {"magnetic order": "ferromagnetic", "net spin moment": 1.0, "spin moment of O": 0.31}, "vCPU_hours": 0.5, "longest_run": "Our DFT code, LDA single point with band energies (3 atoms, 3,456 k-points, bands at 301 k-points, spin-polarised): 27 s on 4 vCPUs (Intel Xeon)"}], "GGAs": [{"method": "AM05", "program": "VASP 6.6.1", "values": {"magnetic order": "ferromagnetic", "net spin moment": 1.0, "spin moment of O": 0.32}}, {"method": "BLYP", "program": "our DFT code", "qualified_as": {"magnetic order": "undecided"}, "values": {"magnetic order": "ferromagnetic", "net spin moment": 1.0, "spin moment of O": 0.32}, "vCPU_hours": 4.4, "longest_run": "Our DFT code, BLYP relaxation (6 atoms, 1,728 k-points, spin-polarised, 9 steps): 12 min on 16 vCPUs (Intel Xeon)"}, {"method": "PBE", "program": "VASP 6.6.1", "values": {"magnetic order": "ferromagnetic", "net spin moment": 1.0, "spin moment of O": 0.32}}, {"method": "PBE", "program": "our DFT code", "values": {"magnetic order": "ferromagnetic", "net spin moment": 1.0, "spin moment of O": 0.32}, "vCPU_hours": 0.71, "longest_run": "Our DFT code, PBE relaxation (6 atoms, 288 k-points, spin-polarised, 14 steps): 35 s on 16 vCPUs (AMD EPYC)"}, {"method": "PBEsol", "program": "our DFT code", "values": {"magnetic order": "ferromagnetic", "net spin moment": 1.0, "spin moment of O": 0.31}, "vCPU_hours": 0.55, "longest_run": "Our DFT code, PBEsol single point with band energies (3 atoms, 3,456 k-points, bands at 307 k-points, spin-polarised): 29 s on 4 vCPUs (Intel Xeon)"}, {"method": "PBEsol", "program": "VASP 6.6.1", "values": {"magnetic order": "ferromagnetic", "net spin moment": 1.0, "spin moment of O": 0.32}}, {"method": "revPBE", "program": "our DFT code", "qualified_as": {"magnetic order": "undecided"}, "values": {"magnetic order": "ferromagnetic", "net spin moment": 1.0, "spin moment of O": 0.32}, "vCPU_hours": 2.0, "longest_run": "Our DFT code, revPBE relaxation (12 atoms, 864 k-points, spin-polarised, 5 steps): 2.6 min on 16 vCPUs (Intel Xeon)"}, {"method": "RPBE", "program": "our DFT code", "qualified_as": {"magnetic order": "undecided"}, "values": {"magnetic order": "ferromagnetic", "net spin moment": 1.0, "spin moment of O": 0.32}, "vCPU_hours": 2.4, "longest_run": "Our DFT code, RPBE relaxation (12 atoms, 75 k-points, spin-polarised, 5 steps): 1.9 min on 16 vCPUs (AMD EPYC)"}], "GGAs with dispersion forces": [{"method": "BEEF-vdW", "program": "VASP 6.6.1", "qualified_as": {"magnetic order": "undecided"}, "values": {"magnetic order": "ferromagnetic", "net spin moment": 1.0, "spin moment of O": 0.33}}, {"method": "optB86b-vdW", "program": "VASP 6.6.1", "values": {"magnetic order": "ferromagnetic", "net spin moment": 1.0, "spin moment of O": 0.33}}, {"method": "optB88-vdW", "program": "VASP 6.6.1", "values": {"magnetic order": "ferromagnetic", "net spin moment": 1.0, "spin moment of O": 0.33}}, {"method": "PBE+D3", "program": "our DFT code", "values": {"magnetic order": "ferromagnetic", "net spin moment": 1.0, "spin moment of O": 0.32}, "vCPU_hours": 0.81, "longest_run": "Our DFT code, PBE+D3 relaxation (6 atoms, 288 k-points, spin-polarised, 6 steps): 44 s on 16 vCPUs (AMD EPYC)"}, {"method": "rev-vdW-DF2", "program": "VASP 6.6.1", "values": {"magnetic order": "ferromagnetic", "net spin moment": 1.0, "spin moment of O": 0.32}}, {"method": "revPBE+D3", "program": "our DFT code", "values": {"magnetic order": "ferromagnetic", "net spin moment": 1.0, "spin moment of O": 0.32}, "vCPU_hours": 1.4, "longest_run": "Our DFT code, revPBE+D3 relaxation (6 atoms, 1,728 k-points, spin-polarised, 8 steps): 1.7 min on 16 vCPUs (AMD EPYC)"}, {"method": "rVV10", "program": "VASP 6.6.1", "values": {"magnetic order": "ferromagnetic", "net spin moment": 1.0, "spin moment of O": 0.32}}, {"method": "vdW-DF-cx", "program": "VASP 6.6.1", "values": {"magnetic order": "ferromagnetic", "net spin moment": 1.0, "spin moment of O": 0.33}}, {"method": "vdW-DF2", "program": "VASP 6.6.1", "qualified_as": {"net spin moment": "in its own antiferromagnetic order"}, "values": {"magnetic order": "antiferromagnetic", "net spin moment": 0.0, "spin moment of O": 0.31}, "notes_on_the_results": {"notes": ["Its relaxed structure has space group C2/m."]}}, {"method": "vdW-DF3-opt2", "program": "VASP 6.6.1", "values": {"magnetic order": "ferromagnetic", "net spin moment": 1.0, "spin moment of O": 0.32}}], "meta-GGAs": [{"method": "LAK", "program": "VASP 6.6.1", "qualified_as": {"magnetic order": "undecided"}, "values": {"magnetic order": "ferromagnetic", "net spin moment": 1.0, "spin moment of O": 0.33}}, {"method": "MS2", "program": "VASP 6.6.1", "qualified_as": {"magnetic order": "undecided"}, "values": {"magnetic order": "ferromagnetic", "net spin moment": 1.0, "spin moment of O": 0.32}}, {"method": "revTPSS", "program": "VASP 6.6.1", "qualified_as": {"magnetic order": "undecided", "net spin moment": "in its own antiferromagnetic order"}, "values": {"magnetic order": "antiferromagnetic", "net spin moment": 0.0, "spin moment of O": 0.3}, "notes_on_the_results": {"notes": ["Its relaxed structure has space group Fmmm."]}}, {"method": "r²SCAN", "program": "VASP 6.6.1", "qualified_as": {"magnetic order": "undecided", "net spin moment": "in its own antiferromagnetic order"}, "values": {"magnetic order": "antiferromagnetic", "net spin moment": 0.0, "spin moment of O": 0.32}}, {"method": "r²SCAN+D3", "program": "our DFT code", "qualified_as": {"net spin moment": "in its own antiferromagnetic order"}, "values": {"magnetic order": "antiferromagnetic", "net spin moment": 0.0, "spin moment of O": 0.31}, "vCPU_hours": 1.8, "longest_run": "Our DFT code, r²SCAN+D3 relaxation (6 atoms, 288 k-points, spin-polarised, 6 steps): 2.5 min on 16 vCPUs (AMD EPYC)"}, {"method": "r²SCAN+D4", "program": "our DFT code", "qualified_as": {"net spin moment": "in its own antiferromagnetic order"}, "caution": "Some of these results are doubtful; see the notes after them.", "values": {"magnetic order": "antiferromagnetic", "net spin moment": 0.0, "spin moment of O": 0.31}, "vCPU_hours": 0.97, "longest_run": "Our DFT code, r²SCAN+D4 relaxation (6 atoms, 128 k-points, spin-polarised, 6 steps): 92 s on 4 vCPUs (Intel Xeon)", "notes_on_the_results": {"notes": ["By our own fit to the orders' energies, the couplings compete. So a non-collinear order, which this search leaves out, may be lower on the undistorted crystal, although this order's distortion can make up for that."]}}, {"method": "SCAN", "program": "VASP 6.6.1", "values": {"magnetic order": "ferromagnetic", "net spin moment": 1.0, "spin moment of O": 0.32}}], "hybrid functionals": [{"method": "B3LYP", "program": "our DFT code", "qualified_as": {"magnetic order": "its energy against the other sort of order wasn't established", "net spin moment": "in its own antiferromagnetic order"}, "values": {"magnetic order": "antiferromagnetic", "net spin moment": 0.0, "spin moment of O": 0.31}, "vCPU_hours": 13, "longest_run": "Our DFT code, B3LYP relaxation (6 atoms, 256 k-points, spin-polarised, 11 steps): 24 min on 16 vCPUs (AMD EPYC)"}, {"method": "HSE06", "program": "our DFT code", "qualified_as": {"magnetic order": "its energy against the other sort of order wasn't established", "net spin moment": "in its own antiferromagnetic order"}, "values": {"magnetic order": "antiferromagnetic", "net spin moment": 0.0, "spin moment of O": 0.31}, "vCPU_hours": 11, "longest_run": "Our DFT code, HSE06 relaxation (6 atoms, 256 k-points, spin-polarised, 10 steps): 26 min on 16 vCPUs (AMD EPYC)"}, {"method": "HSE06", "program": "VASP 6.6.1", "qualified_as": {"magnetic order": "undecided", "net spin moment": "in its own antiferromagnetic order"}, "values": {"magnetic order": "antiferromagnetic", "net spin moment": 0.0, "spin moment of O": 0.31}, "notes_on_the_results": {"notes": ["Its relaxed structure has space group Fmmm."]}}, {"method": "HSE06+D3", "program": "our DFT code", "qualified_as": {"magnetic order": "its energy against the other sort of order wasn't established", "net spin moment": "in its own antiferromagnetic order"}, "values": {"magnetic order": "antiferromagnetic", "net spin moment": 0.0, "spin moment of O": 0.3}, "vCPU_hours": 3.2, "longest_run": "Our DFT code, HSE06+D3 relaxation (6 atoms, 64 k-points, spin-polarised, 5 steps): 3.1 min on 16 vCPUs (AMD EPYC)", "notes_on_the_results": {"notes": ["Its relaxed structure has space group Fmmm."]}}, {"method": "HSEsol", "program": "our DFT code", "qualified_as": {"magnetic order": "its energy against the other sort of order wasn't established", "net spin moment": "in its own antiferromagnetic order"}, "values": {"magnetic order": "antiferromagnetic", "net spin moment": 0.0, "spin moment of O": 0.3}, "vCPU_hours": 9.3, "longest_run": "Our DFT code, HSEsol relaxation (6 atoms, 256 k-points, spin-polarised, 10 steps): 19 min on 16 vCPUs (AMD EPYC)"}, {"method": "PBE0", "program": "our DFT code", "qualified_as": {"magnetic order": "its energy against the other sort of order wasn't established", "net spin moment": "in its own antiferromagnetic order"}, "values": {"magnetic order": "antiferromagnetic", "net spin moment": 0.0, "spin moment of O": 0.31}, "vCPU_hours": 21, "longest_run": "Our DFT code, PBE0 relaxation (6 atoms, 256 k-points, spin-polarised, 10 steps): 54 min on 16 vCPUs (AMD EPYC)"}, {"method": "r²SCAN0", "program": "our DFT code", "qualified_as": {"magnetic order": "its energy against the other sort of order wasn't established", "net spin moment": "in its own antiferromagnetic order"}, "values": {"magnetic order": "antiferromagnetic", "net spin moment": 0.0, "spin moment of O": 0.32}, "vCPU_hours": 15, "longest_run": "Our DFT code, r²SCAN0 relaxation (6 atoms, 256 k-points, spin-polarised, 10 steps): 34 min on 16 vCPUs (AMD EPYC)"}, {"method": "r²SCANh", "program": "our DFT code", "qualified_as": {"magnetic order": "its energy against the other sort of order wasn't established", "net spin moment": "in its own antiferromagnetic order"}, "values": {"magnetic order": "antiferromagnetic", "net spin moment": 0.0, "spin moment of O": 0.31}, "vCPU_hours": 11, "longest_run": "Our DFT code, r²SCANh relaxation (6 atoms, 256 k-points, spin-polarised, 7 steps): 16 min on 16 vCPUs (AMD EPYC)"}]}, "without_a_value": [{"methods": ["r²SCAN-L in VASP"], "why": "Our set-up doesn't run it."}, {"methods": ["OFR2 in VASP"], "why": "Our set-up doesn't run it."}], "notes_on_the_results": {"notes_on_several_methods": [{"methods": ["MS2", "HSE06 in our DFT code", "PBE0", "r²SCAN0"], "note": "Its relaxed structure has space group Immm."}, {"methods": ["SCAN", "B3LYP", "HSEsol", "r²SCANh"], "note": "Its relaxed structure has space group Immm, to within 0.1 Å."}]}}